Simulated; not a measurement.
{"formula": "Ca2BiTaO6", "space_group": "P2_1/m", "property": "spin–orbit splittings at the band edges", "method": {"name": "r²SCAN with spin–orbit coupling", "program": "dft", "known_error": "In our tests on 11 semiconductors with no atom heavier than tellurium, r²SCAN's split-off energies were typically 5% under the measured ones (in Carrier and Wei, arXiv:cond-mat/0403409), while its gaps are usually too narrow, and its spin splittings have had only one test against measurement (Sakano et al., arXiv:1205.3005)."}, "notes": ["The bands, and so the gap, were made self-consistent with spin–orbit coupling, with no atom moved.", "The crystal has an inversion, which with time reversal keeps every level twofold, so no band's spins are split.", "Coordinates of k are in the reciprocal axes of the conventional cell.", "The remaining notes are on the crystal's structure and ground state.", "With spin–orbit coupling a gap in r²SCAN is usually too narrow, so it needn't be nearer the real one than the gap without."], "structure": {"cell": {"a": 5.725, "b": 8.021, "c": 5.937, "beta": 90.98}, "sites": [["Ca", "2e", -0.0005, 0.25, 0.5546], ["Ca", "2e", 0.5105, 0.25, 0.0554], ["Bi", "2a", 0, 0, 0], ["Ta", "2d", 0.5, 0, 0.5], ["O", "2e", 0.1458, 0.25, 0.9225], ["O", "2e", 0.3986, 0.25, 0.4542], ["O", "4f", 0.211, 0.5579, 0.6606], ["O", "4f", 0.344, 0.5566, 0.2117]], "relaxed_in": "r²SCAN", "starting_structure": "a calculated one from the Alexandria database"}, "values": {"r²SCAN_gap_without_the_coupling_eV": 2.03, "r²SCAN_gap_with_the_coupling_eV": 1.6, "valence_top_at": "zone-boundary point k = (0, 0, 0.5)", "conduction_bottom_at": "zone-boundary point k = (0.5, 0, 0)", "valence_spin_splitting_meV": 0, "valence_spin_splitting_coefficient_α_eV_Å": 0, "conduction_spin_splitting_meV": 0, "conduction_spin_splitting_coefficient_α_eV_Å": 0}, "ground_state": {"method": "r²SCAN", "program": "dft", "energy_above_hull_meV_per_atom": 108, "magnetic_order": "none"}, "notes_on_the_results": {"notes": ["Without the coupling, the conduction edge at the zone-boundary point k = (0.5, 0, 0) has three levels within 559 meV. With it, the second pair of levels there lies 242 meV higher than the first, and the third 834 meV higher. The closest fit to one threefold level has a split-off energy of 567 meV, with the reverse of the coupling's sign in p orbitals. That doesn't count as a value, since levels so far apart may be unrelated, and fit by chance.", "Without the coupling, the valence edge isn't a threefold level that lies clear of the other bands, so it gets no split-off energy.", "The remaining notes are on the crystal's structure and ground state.", "Without spin–orbit coupling, a wide gap in r²SCAN of an oxide of Bi is typically within about 10% of the measured edge of absorption."]}, "run_times": {"this_property": ["r²SCAN+SOC single point with band energies (20 atoms, 36 k-points, with a search for the band edges over many further k-points): 22 s on 16 vCPUs (Intel Xeon)."]}}